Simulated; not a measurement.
{"formula": "NaScAt4", "space_group": "P2/m", "property": "refractive index and optical absorption", "method": {"name": "r²SCAN+rVV10 by independent particles, moved to HSE06's gap, without excitons, local fields, phonons or spin–orbit coupling", "program": "dft", "known_error": "In our test on PbTe, whose gap spin–orbit coupling nearly closes, this method falsely made it a solar cell of 28% efficiency."}, "notes": ["Local fields would lower the index and the absorption most for light polarised perpendicular to its layers. In our tests on four layered semiconductors, that index less the one within the layers was 0.2 to 0.6 too high, so a large birefringence may be half the real one, and a small one many times too small or of the wrong sign. If p, d or f levels of At form a band edge, spin–orbit coupling mixes them, which can brighten a weak or forbidden transition, though not one that parity forbids, and can shrink the spread between polarisations.", "The onsets share the error of HSE06's gap. We have no test against measurement on compounds of Po or At, and in our tests on 56 of Tl, Pb or Bi, HSE06 without spin–orbit coupling missed the measured gap by 0.5 eV on average, and was usually too wide.", "The remaining notes are on the crystal's structure and ground state.", "Nearly all the compounds of At from which the hull is built are copies of like elements' compounds, so a missing competing phase is likelier than usual.", "Spin–orbit coupling, left out unless a result names it, is strong in At. In our r²SCAN tests it raised four astatides' formation energies by 0.2 eV per At atom, lowered KAtF₄'s by as much, and narrowed the astatides' gaps by up to 0.9 eV.", "The gap in r²SCAN+rVV10 is typically 20 to 30% too narrow, by our tests.", "With spin–orbit coupling a gap in r²SCAN+rVV10 is usually too narrow, so it needn't be nearer the real one than the gap without."], "caution": "Some of these results are doubtful; see the notes after them.", "values": {"refractive_index_at_long_wavelengths": 2.28, "electronic_permittivity": 5.21, "refractive_index_at_589_nm": 2.54, "refractive_index_at_589_nm_by_polarisation": {"at 40° from c": 2.39, "at 42° from a": 2.54, "along b": 2.68}, "birefringence_at_long_wavelengths": 0.095, "birefringence_at_589_nm": 0.289, "abbe_number": null, "onset_of_direct_absorption_at_1_per_μm_eV": 2.15, "onset_above_band_gap_eV": 0.01, "onset_of_direct_absorption_at_10_per_μm_eV": 3.07, "direct_absorption_at_589_nm_per_μm": 0, "efficiency_of_an_ideal_solar_cell_0.5_μm_thick_by_direct_absorption_percent": 16.1}, "structure": {"cell": {"a": 7.007, "b": 4.321, "c": 7.796, "beta": 88.76}, "sites": [["Na", "1a", 0, 0, 0], ["Sc", "1f", 0, 0.5, 0.5], ["At", "2m", 0.2503, 0, 0.65], ["At", "2n", 0.2577, 0.5, 0.1939]], "relaxed_in": "r²SCAN+rVV10", "starting_structure": "a guess, made by putting other elements into a known structure and scaling its cell"}, "ground_state": {"method": "r²SCAN+rVV10", "program": "dft", "energy_above_hull_meV_per_atom": 27, "magnetic_order": "none"}, "notes_on_the_results": {"notes": ["Spin–orbit coupling takes much of HSE06's gap, so this spectrum, which lacks it, may be far from the real one.", "Every transition is moved up by 0.64 eV, which makes the least direct gap 2.14 eV, as in HSE06. That is also its band gap.", "The transition across r²SCAN+rVV10's least direct gap, at Γ, is weak: its Kane energy 2|p|²/m is 0.21 eV, as a mean over polarisations. The first transition at that point whose mean Kane energy is 1 eV or more lies 1.53 eV higher.", "Some polarisation reaches 1 per μm at 2.14 eV, and at 2.93 eV all of them do, a spread of 0.79 eV. The first polarisation lies along b and the last along b, 0° apart. In between, the strongest absorption falls back to 1.5 per μm, at 2.58 eV.", "Up to 9 eV, the mean ε₂, smoothed by 0.1 eV, has 5 peaks, of which the lowest in energy and the most prominent are 0.44 at 2.3 eV, 5.4 at 3.6 eV, 4.9 at 5.2 eV and 5.9 at 7.0 eV.", "The mean index rises by 0.1414 from 656 to 486 nm, for an Abbe number of 10.9, which doesn't count, since the crystal absorbs at or near those wavelengths.", "Sunlight (AM1.5G) offers 11.7 mA/cm² above the band gap of 2.14 eV, of which a film 500 nm thick on a mirror, with no reflection at its front, absorbs 9.5. With only the radiative loss of a perfect absorber with that gap, a film's efficiency would be 16.1%.", "Spin–orbit coupling, which is left out, narrows the least direct gap by 0.86 eV, and may move the onsets by as much. The absorption at 589 nm could then be much stronger. A solar cell's efficiency could be far from this one."]}, "run_times": {"this_property": ["HSE06 single point with band energies (6 atoms, 48 k-points, bands at 6 k-points): 40 s on 16 vCPUs (Intel Xeon).", "r²SCAN+rVV10 single point with independent-particle optics, 2 runs (6 atoms, 72 k-points): 60 s (1 k-point for the optics, 19 empty bands) and 10 min (45 empty bands, k·p interpolation between the k-points) on 4 vCPUs (Intel Xeon).", "Together these used 56 vCPU-minutes."]}}